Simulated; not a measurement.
{"formula": "BiInSe3", "space_group": "R3m", "property": "infrared spectrum", "method": {"name": "r²SCAN+rVV10, from the harmonic vibrations at Γ and the Born charges, with the response to a field in r²SCAN", "program": "dft", "known_error": "In our tests of r²SCAN on 200 measured infrared and Raman lines of 41 crystals, half of the frequencies were within 1.6% and nine in ten within 7%, soft ones worst, but no intensity was compared with a measurement."}, "notes": ["By symmetry, the optical modes are 4A1 + 4E, seen in both Raman and infrared spectra.", "The lines are at their harmonic, transverse frequencies. Stability away from Γ wasn't calculated. Intensities are areas, averaged over directions and for a mole of the formula as it's written. A relative one has the largest as 100. Brackets give the direction of the field that is absorbed. Only the main shares of the kinetic energy are given. A line with no motion named may still stretch bonds.", "r²SCAN can greatly overstate the polar distortion of a salt of Pb or Bi, and the frequencies and the static permittivity may then be well off.", "The remaining notes are on the crystal's structure and ground state.", "The ground state's two gaps alone don't show whether spin–orbit coupling has inverted the bands.", "Without spin–orbit coupling, the gap in r²SCAN+rVV10 of a compound of Pb, Bi or Po can be far wider than the real one, as it is in PbTe and Bi₂Te₃.", "With spin–orbit coupling a gap in r²SCAN+rVV10 is usually too narrow, unless the bands are inverted, so it needn't be nearer the real one than the gap without."], "caution": "Some of these results are doubtful; see the notes after them.", "structure": {"cell": {"a": 4.046, "c": 28.747}, "sites": [["Bi", "3a", 0, 0, 0], ["In", "3a", 0, 0, 0.2021], ["Se", "3a", 0, 0, 0.3886], ["Se", "3a", 0, 0, 0.5968], ["Se", "3a", 0, 0, 0.8233]], "relaxed_in": "r²SCAN+rVV10", "starting_structure": "a calculated one from the Materials Project"}, "values": {"infrared_active_lines": 8, "strongest_line_cm-1": 76, "its_intensity_km_per_mol": 1035, "total_intensity_km_per_mol": 1786, "highest_polar_longitudinal_frequency_cm-1": 199, "lines": [{"frequency_cm-1": 39, "symmetry": "E (⊥ c)", "relative_intensity": 0, "raman_active": true, "kinetic_energy": "In 37%, Se 34%, Bi 29%"}, {"frequency_cm-1": 76, "symmetry": "E (⊥ c)", "relative_intensity": 100, "raman_active": true, "kinetic_energy": "Se 74%, Bi 23%", "motion": "stretches Bi–Se"}, {"frequency_cm-1": 80, "symmetry": "A1 (∥ c)", "relative_intensity": 0, "raman_active": true, "kinetic_energy": "Se 43%, Bi 31%, In 26%"}, {"frequency_cm-1": 139, "symmetry": "E (⊥ c)", "relative_intensity": 20, "raman_active": true, "kinetic_energy": "Se 89%", "motion": "stretches Bi–Se"}, {"frequency_cm-1": 155, "symmetry": "A1 (∥ c)", "relative_intensity": 11, "raman_active": true, "kinetic_energy": "Se 87%", "motion": "stretches In–Se and Bi–Se"}, {"frequency_cm-1": 162, "symmetry": "E (⊥ c)", "relative_intensity": 32, "raman_active": true, "kinetic_energy": "Se 61%, In 39%", "motion": "stretches In–Se"}, {"frequency_cm-1": 183, "symmetry": "A1 (∥ c)", "relative_intensity": 8, "raman_active": true, "kinetic_energy": "Se 67%, In 22%"}, {"frequency_cm-1": 195, "symmetry": "A1 (∥ c)", "relative_intensity": 0, "raman_active": true, "kinetic_energy": "Se 61%, In 21%, Bi 19%", "motion": "stretches Bi–Se and In–Se"}]}, "ground_state": {"method": "r²SCAN+rVV10", "program": "dft", "energy_above_hull_meV_per_atom": 4, "magnetic_order": "none"}, "notes_on_the_results": {"notes": ["The Born charges, as means over directions and each element's atoms, are 4.43 for Bi, 4.05 for In and −2.83 for Se.", "Spin–orbit coupling may invert the bands, and these values, which leave it out, could then be far off."]}, "run_times": {"this_property": ["r²SCAN+rVV10 finite-difference Γ-point phonons with their ground state (5 atoms, 200 k-points): 66 s on 16 vCPUs (AMD EPYC).", "r²SCAN DFPT permittivity and Born charges with their ground state (5 atoms, 200 k-points, 480-point k-mesh for the field's response in a reduced basis): 4.2 min on 16 vCPUs (Intel Xeon).", "Together these used 85 vCPU-minutes."]}}